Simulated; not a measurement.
{"formula": "Fe2NiPt5", "space_group": "Pbam", "property": "orbital make-up of the electronic states", "method": {"name": "r²SCAN, with Löwdin's projections of the states", "program": "our DFT code", "known_error": "In our tests on 61 crystals, our DFT code and VASP agreed within 0.05 eV on a centre and 1 point on a share nine times in ten, but another choice of orbitals often changes a share by 10 to 60% of itself, and typically moves a centre by 0.1 eV, or by 0.3 for an early metal's d and 0.7 for a metal's p."}, "notes": ["Our DFT code projects the states on free atoms' orbitals, made orthogonal by Löwdin's method, and our own script averages over energy, so counts and shares are approximate.", "A shell's centre is the mean energy of the middle 80% of its filled states, over all its element's atoms, and its marks are the means around their 10% and 90% points. Its count includes its share of the bonds, so a formally empty shell has one too.", "Energies are from the Fermi level, and states are counted down to −12 eV. A shell may have gaps between its marks, so its centre is a mean and needn't be a level. Weight in a distant band can pull a mark far out, and the centre too.", "Densities of states are of both spins, and are converged to about 5%, except beside narrow peaks and in dips. Those at the Fermi level are averaged over about 0.1 eV, so beside a steep edge they take in its tail.", "The rest of the states lies in shells that aren't named, such as most elements' outer s, or in no orbital, as between the atoms. Most metals' empty p shells aren't projected on, so their neighbours' counts and shares take in part of that weight.", "These states are calculated without spin–orbit coupling, which would split Pt 5d.", "The remaining notes are on the crystal's structure and ground state.", "r²SCAN puts the magnetic metals Cr, Fe and Co too low in energy beside many of their compounds, so one that has been made can seem unstable, most of all where that element is among its competing phases.", "r²SCAN can give a metal moments that are too large, or that the real one lacks, and can choose the wrong order."], "values": {"filled_shells": {"Fe 3d": {"electrons_per_atom": 6.4, "centre_eV": -4.18, "lower_mark_eV": -6.2, "upper_mark_eV": -1.5}, "Ni 3d": {"electrons_per_atom": 8.7, "centre_eV": -2.25, "lower_mark_eV": -4.4, "upper_mark_eV": -0.9}, "Pt 5d": {"electrons_per_atom": 9.0, "centre_eV": -3.78, "lower_mark_eV": -6.3, "upper_mark_eV": -1.3}}, "states_at_the_fermi_level_per_eV_per_atom": 0.58, "mean_states_per_eV_per_atom_in_ranges_from_the_fermi_level": {"−1.5 to 0 eV": 0.88, "−0.3 to 0 eV": 0.54, "0 to 0.3 eV": 0.73, "0 to 1.5 eV": 0.93}, "shares_at_the_fermi_level_percent": {"Pt 5d": 44, "Fe 3d": 24, "Ni 3d": 17, "the rest": 15}, "states_at_the_fermi_level_per_eV_per_atom_of_its_element": {"Fe 3d": 0.57, "Ni 3d": 0.77, "Pt 5d": 0.41}}, "structure": {"cell": {"a": 5.419, "b": 10.802, "c": 3.866}, "sites": [["Fe", "4g", 0.2428, 0.3755, 0], ["Ni", "2b", 0, 0, 0.5], ["Pt", "2d", 0, 0.5, 0.5], ["Pt", "4g", 0.2325, 0.1179, 0], ["Pt", "4h", 0.0183, 0.7553, 0.5]], "relaxed_in": "r²SCAN", "starting_structure": "a calculated one from the Alexandria database"}, "ground_state": {"method": "r²SCAN", "program": "our DFT code", "energy_above_hull_meV_per_atom": 7, "magnetic_order": "ferromagnetic"}, "notes_on_the_results": {"notes": ["Within 1.5 eV of the Fermi level the density of states, per eV and atom and averaged over about 0.1 eV, is highest (1.69) at the lower end of that range. Within 1.5 eV of the Fermi level it is lowest (0.36) at the upper end of that range."]}, "run_times": {"this_property": ["Our DFT code, r²SCAN single point with density of states (16 atoms, 252 k-points, 1,224-point k-mesh for the density of states, spin-polarised): 2.3 min on 16 vCPUs (AMD EPYC)."]}}